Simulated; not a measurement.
{"formula": "Rb7NaZn2O6", "space_group": "P-1", "property": "spin–orbit splittings at the band edges", "method": {"name": "r²SCAN with spin–orbit coupling", "program": "dft", "known_error": "In our tests on 11 semiconductors with no atom heavier than tellurium, r²SCAN's split-off energies were typically 5% under the measured ones (in Carrier and Wei, arXiv:cond-mat/0403409), while its gaps are usually too narrow, and its spin splittings have had only one test against measurement (Sakano et al., arXiv:1205.3005)."}, "notes": ["The bands, and so the gap, were made self-consistent with spin–orbit coupling, with no atom moved.", "The crystal has an inversion, which with time reversal keeps every level twofold, so no band's spins are split.", "Coordinates of k are in the reciprocal axes of the conventional cell.", "The remaining notes are on the crystal's structure and ground state.", "The gap of an oxide of Zn, Cd, In or tetravalent Sn in r²SCAN is often half the real one."], "values": {"r²SCAN_gap_without_the_coupling_eV": 2.13, "r²SCAN_gap_with_the_coupling_eV": 2.13, "valence_top_at": "zone-boundary point k = (0, 0, 0.5)", "conduction_bottom_at": "Γ", "valence_spin_splitting_meV": 0, "valence_spin_splitting_coefficient_α_eV_Å": 0, "conduction_spin_splitting_meV": 0, "conduction_spin_splitting_coefficient_α_eV_Å": 0}, "structure": {"cell": {"a": 7.088, "b": 9.402, "c": 11.204, "alpha": 105.83, "beta": 91.97, "gamma": 108.87}, "sites": [["Rb", "2i", 0.0137, 0.3774, 0.3149], ["Rb", "2i", 0.0264, 0.0173, 0.3162], ["Rb", "2i", 0.0634, 0.8391, 0.022], ["Rb", "2i", 0.2854, 0.563, 0.0896], ["Rb", "2i", 0.4517, 0.1651, 0.5972], ["Rb", "2i", 0.4653, 0.9839, 0.8141], ["Rb", "2i", 0.473, 0.6346, 0.6313], ["Na", "2i", 0.1966, 0.3869, 0.7834], ["Zn", "2i", 0.0814, 0.7533, 0.438], ["Zn", "2i", 0.4115, 0.2528, 0.0584], ["O", "2i", 0.1537, 0.7461, 0.2748], ["O", "2i", 0.1986, 0.3272, 0.5531], ["O", "2i", 0.2224, 0.1778, 0.162], ["O", "2i", 0.2715, 0.8364, 0.5831], ["O", "2i", 0.3099, 0.6723, 0.8786], ["O", "2i", 0.3189, 0.2479, 0.8946]], "relaxed_in": "r²SCAN", "starting_structure": "a calculated one from the Materials Project"}, "ground_state": {"method": "r²SCAN", "program": "dft", "energy_above_hull_meV_per_atom": 1, "magnetic_order": "none"}, "notes_on_the_results": {"notes": ["Without the coupling, neither edge is a threefold level that lies clear of the other bands, so no split-off energy is given."]}, "run_times": {"this_property": ["r²SCAN+SOC single point with band energies (32 atoms, 18 k-points, with a search for the band edges over many further k-points): 52 s on 16 vCPUs (AMD EPYC)."]}}